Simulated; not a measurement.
{"formula": "Y2InGe2", "space_group": "P4/mbm", "property": "plasma frequency and Fermi velocity", "method": {"name": "r²SCAN", "program": "The DFT code and BoltzTraP2 26.3.1", "known_error": "In our tests on 28 metals, its plasma frequencies missed the measured ones by 13% in the median and were mostly too high, most of all in the magnets Fe and FeSn, at 1.7 and 2.6 times the measured."}, "notes": ["BoltzTraP2 interpolated the bands from 605 irreducible k-points. The sums over the Fermi surface are at 300 K, without spin–orbit coupling. The plasma frequency is Drude's, unscreened. All electrons are taken to have one mean free path λ, which isn't calculated. Correlations that make electrons heavier are left out."], "structure": {"cell": {"a": 7.367, "c": 4.203}, "sites": [["Y", "4g", 0.1786, 0.6786, 0], ["In", "2b", 0, 0, 0.5], ["Ge", "4h", 0.3793, 0.8793, 0.5]], "relaxed_in": "r²SCAN", "starting_structure": "a calculated one from the Materials Project"}, "values": {"plasma_frequency_eV": 3.69, "rms_fermi_velocity_1e5_m_per_s": 5.25, "resistivity_times_mean_free_path_1e-16_ohm_m2": 19.8, "lowest_plasma_frequency_eV": 3.52, "highest_plasma_frequency_eV": 4.01, "resistivity_times_mean_free_path_along_best_axis_1e-16_ohm_m2": 16.1, "resistivity_times_mean_free_path_along_worst_axis_1e-16_ohm_m2": 22.4}, "ground_state": {"method": "r²SCAN", "program": "dft", "energy_above_hull_meV_per_atom": 0, "magnetic_order": "none"}, "notes_on_the_results": {"notes": ["The plasma frequency is 3.52 eV in the ab plane and 4.01 along c, with a root mean square of 3.69. On their own k-mesh, these sums have 0.43 states per eV and atom at the Fermi level.", "The resistivity times λ is 22.4 × 10⁻¹⁶ Ω m² in the ab plane and 16.1 along c, with a harmonic mean of 19.8."]}, "run_times": {"this_property": ["r²SCAN single point with band energies (10 atoms, 192 k-points, bands at 48 k-points): 18 s on 4 vCPUs (AMD EPYC).", "r²SCAN single point with band energies, 6 runs (10 atoms, 192 k-points): from 12 s (bands at 105 k-points) to 20 s (bands at 605 k-points) on 16 vCPUs (AMD EPYC), summing to 92 s.", "BoltzTraP2, band interpolation and Boltzmann transport, 4 runs (10 atoms): from 3 s (5 bands, 48 irreducible k-points) to 8 s (5 bands, 605 irreducible k-points) on 4 vCPUs, summing to 21 s.", "Together these used 27 vCPU-minutes."]}}